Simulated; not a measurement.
{"formula": "YAg2GeSe4", "space_group": "Cm", "property": "plasma frequency and Fermi velocity", "method": {"name": "r²SCAN", "program": "The DFT code and BoltzTraP2 26.3.1", "known_error": "In our tests on 28 metals, its plasma frequencies missed the measured ones by 13% in the median and were mostly too high, most of all in the magnets Fe and FeSn, at 1.7 and 2.6 times the measured."}, "notes": ["BoltzTraP2 interpolated the bands from 320 irreducible k-points. The sums over the Fermi surface are at 300 K, without spin–orbit coupling. The plasma frequency is Drude's, unscreened. All electrons are taken to have one mean free path λ, which isn't calculated. Correlations that make electrons heavier are left out."], "values": {"plasma_frequency_eV": 3.43, "rms_fermi_velocity_1e5_m_per_s": 5.83, "resistivity_times_mean_free_path_1e-16_ohm_m2": 25.1, "lowest_plasma_frequency_eV": 1.89, "highest_plasma_frequency_eV": 4.51, "resistivity_times_mean_free_path_along_best_axis_1e-16_ohm_m2": 15.3, "resistivity_times_mean_free_path_along_worst_axis_1e-16_ohm_m2": 64.1}, "structure": {"cell": {"a": 13.053, "b": 5.534, "c": 5.646, "beta": 115.61}, "sites": [["Ag", "2a", 0, 0, 0], ["Ag", "2a", 0.2478, 0, 0.7689], ["Y", "2a", 0.4978, 0, 0.5389], ["Ge", "2a", 0.7475, 0, 0.2358], ["Se", "2a", 0.2522, 0, 0.2798], ["Se", "2a", 0.5106, 0, 0.0437], ["Se", "2a", 0.743, 0, 0.787], ["Se", "2a", 0.9854, 0, 0.4933]], "relaxed_in": "r²SCAN", "starting_structure": "a calculated one from the Alexandria database"}, "ground_state": {"method": "r²SCAN", "program": "dft", "energy_above_hull_meV_per_atom": 83, "magnetic_order": "none"}, "notes_on_the_results": {"notes": ["The plasma frequency is 4.51 eV along b, 3.39 along c and 1.89 normal to the bc plane, with a root mean square of 3.43. On their own k-mesh, these sums have 0.31 states per eV and atom at the Fermi level.", "The resistivity times λ is 15.3 × 10⁻¹⁶ Ω m² along b, 26.2 along c and 64.1 normal to the bc plane, with a harmonic mean of 25.1."]}, "run_times": {"this_property": ["r²SCAN single point with band energies, 3 runs (8 atoms, 240 k-points): from 12 s (bands at 112 k-points) to 21 s (bands at 320 k-points) on 16 vCPUs, summing to 52 s.", "BoltzTraP2, band interpolation and Boltzmann transport, 2 runs (8 atoms, 3 bands): 2 s (112 irreducible k-points) and 3 s (320 irreducible k-points) on 4 vCPUs (AMD EPYC).", "Together these used 14 vCPU-minutes."]}}